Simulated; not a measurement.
{"formula": "HgIr(PO4)2", "space_group": "C2/m", "property": "Bader charges", "method": {"name": "r²SCAN, with Bader's analysis of the density", "program": "our DFT code", "known_error": "In our tests on over 100 crystals, our DFT code's and VASP's mean charges of an element differed by 0.01 e in the median, and by about 0.3 e at most, in perchlorates, where our DFT code's match a calculation with all the electrons."}, "notes": ["A Bader charge is not an oxidation state: in a salt it's usually smaller, and in an alloy it also counts how the atoms share the space.", "Our own script averages the atoms' charges, and gives any maximum of the density on a bond between two like atoms of a non-metal or metalloid to those atoms.", "Electrons between the atoms, as in an electride, count as an atom's unless the density has a maximum there.", "The values leave out spin–orbit coupling.", "The remaining notes are on the crystal's structure and ground state.", "The ground state's two gaps alone don't show whether spin–orbit coupling has inverted the bands.", "Without a U, r²SCAN can turn an insulating oxide or halide with moments into a metal.", "The magnetic orders were compared without spin–orbit coupling, which is strong on Ir, and can change which is lowest.", "r²SCAN can give a metal moments that are too large, or that the real one lacks, and can choose the wrong order."], "caution": "The crystal's structure or ground state is in some doubt; see the notes after the results.", "values": {"mean_charges_e": {"Hg": 1.26, "Ir": 1.96, "P": 3.87, "O": -1.37}, "mean_basin_volumes_Å3": {"Hg": 20.9, "Ir": 11.9, "P": 2.9, "O": 14.3}}, "structure": {"cell": {"a": 8.133, "b": 5.247, "c": 7.37, "beta": 96.37}, "sites": [["Hg", "2a", 0, 0, 0], ["Ir", "2c", 0, 0, 0.5], ["P", "4i", 0.3371, 0, 0.2939], ["O", "4i", 0.2351, 0, 0.4547], ["O", "4i", 0.2452, 0, 0.102], ["O", "8j", 0.0485, 0.2611, 0.6951]], "relaxed_in": "r²SCAN", "starting_structure": "a calculated one from the Alexandria database"}, "ground_state": {"method": "r²SCAN", "program": "our DFT code", "energy_above_hull_meV_per_atom": 28, "magnetic_order": "ferromagnetic", "kind_of_order_is_decided_in_this_method": false}, "notes_on_the_results": {"notes": ["The basins leave out 2% of the cell, where the density is under 0.001 electrons per bohr³.", "The remaining notes are on the crystal's structure and ground state.", "The magnetic order is undecided, since the lowest states are too close to rank with confidence.", "The ground state's Fermi level lies about 0.4 eV below a gap of about 1.6 eV, with 1 hole between them for every 12 atoms."]}, "run_times": {"this_property": ["Our DFT code, r²SCAN single point with Bader charges (12 atoms, 588 k-points, spin-polarised): 99 s on 16 vCPUs (Intel Xeon)."]}}